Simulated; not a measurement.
{"formula": "Hf3Zr3TaN8", "space_group": "R-3m", "property": "Bader charges", "method": {"name": "r²SCAN, with Bader's analysis of the density", "program": "our DFT code", "known_error": "In our tests on over 100 crystals, our DFT code's and VASP's mean charges of an element differed by 0.01 e in the median, and by about 0.3 e at most, in perchlorates, where our DFT code's match a calculation with all the electrons."}, "notes": ["Sites are numbered by element in the order of the structure's list, and are given only where an element's atoms differ by 0.05 e or more.", "A Bader charge is not an oxidation state: in a salt it's usually smaller, and in an alloy it also counts how the atoms share the space.", "Our own script averages the atoms' charges, and gives any maximum of the density on a bond between two like atoms of a non-metal or metalloid to those atoms.", "Electrons between the atoms, as in an electride, count as an atom's unless the density has a maximum there.", "The values leave out spin–orbit coupling."], "structure": {"cell": {"a": 6.373, "c": 15.687}, "sites": [["Hf", "9d", 0.5, 0, 0.5], ["Zr", "9e", 0.5, 0, 0], ["Ta", "3b", 0, 0, 0.5], ["N", "6c", 0, 0, 0.2465], ["N", "18h", 0.1596, 0.8404, 0.5771]], "relaxed_in": "r²SCAN", "starting_structure": "a calculated one from the Alexandria database"}, "values": {"mean_charges_e": {"Hf": 2.21, "Zr": 2.03, "Ta": 2.34, "N": -1.88}, "charges_of_unlike_sites_e": {"N1": -2.0, "N2": -1.84}, "mean_basin_volumes_Å3": {"Hf": 10.9, "Zr": 11.6, "Ta": 9.9, "N": 13.3}}, "ground_state": {"method": "r²SCAN", "program": "our DFT code", "energy_above_hull_meV_per_atom": 35, "magnetic_order": "none"}, "run_times": {"this_property": ["Our DFT code, r²SCAN single point with Bader charges (15 atoms, 8×8×8 k-mesh): 34 s on 4 vCPUs (AMD EPYC)."]}}